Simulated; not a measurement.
{"fragment": "Ta(CH3O)2(NH3)", "formula": "TaC2H9NO2", "face": "ε-TaN(10-11)", "about": "Part of a network of reactions for the thermal atomic layer deposition of TaN on itself. The slab was cut from the crystal at rev-vdW-DF2's lattice (a = 5.210, c = 2.913 Å), and is 9.2 Å thick, with its lowest 58% of atoms held and N outermost. In rev-vdW-DF2 it had the lowest surface energy of 12 endings with the film's own formula, of 4 low-index faces that aren't polar, each in its smallest cell. In rev-vdW-DF2's tests of this slab with Cl, CO and an adatom, a finer k-mesh than the energies' moved an energy of adsorption by up to 0.02 eV (0.7%), a wider cell (where the site was the same) by 0.006 eV (0.3%), and more held layers by 0.03 eV (1.1%), where the percentages are of those energies' mean size. Vibrations are taken on a rigid slab, so by the reduced mass the stretch of a bond to one of its N, other than H's, can be a quarter or more too low. The film is taken to be this form of the crystal, though it may grow in another, or be amorphous.", "method": "Plane-wave PAW DFT. rev-vdW-DF2 made the structures and vibrations, from starts that learned potentials proposed, and r²SCAN+rVV10, optB88-vdW and RPBE are single points on those structures. optB88-vdW is close kin to rev-vdW-DF2, so their agreement shows little, and RPBE has no dispersion, so it binds large fragments too weakly. A star marks what is adsorbed. Each fragment is alone in its cell on a clean face, where a film that grows is crowded and rough. Energies are electronic, with no zero-point energy unless they say so. The slab is Ta48N48, with its lowest 56 atoms held, in a cell of 1.12 nm² by 27.5 Å, with a dipole correction. Its k-mesh is 2×2 shifted for structures and 3×3 shifted for energies, which are extrapolated from a Gaussian smearing of 0.2 eV. Each energy had a search for lower electronic states. rev-vdW-DF2's also tested for a magnet, and the other methods have spin only where it found one. Free molecules and solids were relaxed in rev-vdW-DF2 too, in cells and meshes of their own, and each method has one cutoff for them and the slab. Atoms count as bonded within 1.22 times the sum of their covalent radii plus 0.1 Å, and hollows of different stacking aren't told apart. Wavenumbers are with the slab held still, so by the reduced mass the stretch of a bond to one of its atoms is too low, by up to about half where that atom is much the lighter.", "search": "The learned potential PET-MAD relaxed 112 starts, which were made by docking it at random sites. It then tried 96 changes to the lowest. Another learned potential relaxed 144 more starts. DFT relaxed 5 of the proposed structures.", "known_errors": ["Against 9 binding energies of H, O and small molecules on Ru, Rh and Ir, derived from measurements, the mean absolute error was 0.33 eV (29% of the mean size) in rev-vdW-DF2, 0.49 (43%) in r²SCAN+rVV10, 0.33 (29%) in optB88-vdW and 0.29 (25%) in RPBE. In rev-vdW-DF2, all of them were too strong. RPBE's error is mostly that of NH₃ and two alkanes, which it binds too weakly or not at all. In rev-vdW-DF2, 7 differences between them of over 0.2 eV (0.61 on average) were 25% off, and 100% had the right sign. So rev-vdW-DF2 missed our pass mark (0.2 eV and 25%, with differences under 50% off and 85% right in sign). Trends between faces are barely tested. No measured case had a halogen, a precursor or a large ligand, or was on Mo or a compound.", "In all 26 whole reactions that were checked against tabulated enthalpies (of metal halides, carbonyls and RuO₄), all four methods put the way from the gaseous precursor to the film too far uphill, by a mean 1.6 to 1.9 eV a molecule (47% to 57% of the mean size). Their spread doesn't show this error, and how it's shared among the steps is unknown.", "A random 75 early fragments were searched again, about three times as hard and from another seed. In rev-vdW-DF2 that found a state over 0.1 eV lower (3% of a mean formation energy) in 6 of them, by at most 0.8 eV. The larger ones among them had had about 50 to 65 starts on PET-MAD, where later ones have 112."], "first_starts_that_became_something_else_on_PET-MAD": {"Ta(CH3O)2* + NH3*": 12, "Ta(CH3O)(NH3)* + CH3O*": 7, "Ta(CH3O)2* + NH2* + H*": 1}, "formation_energy_eV": {"reaction": "Ta(solid) + 2 CH4(g) + 2 H2O(g) + NH3(g) → Ta(CH3O)2(NH3)* + 3 H2(g)", "rev-vdW-DF2": -2.23, "r²SCAN+rVV10": -2.39, "optB88-vdW": -2.53, "RPBE": -0.37, "range": "2.16 eV, 115% of their mean size (0.30 eV without RPBE)", "signs": "agree"}, "in_rev-vdW-DF2": {"bonded": "Ta to 2 N and 4 Ta; O to 1 Ta", "bonds_to_the_slab_Å": {"Ta1–N(s)": [1.99, 2.18], "Ta1–Ta(s)": [2.86, 3.09, 3.14, 3.58], "O6–Ta(s)": [2.1]}, "own_bonds_Å": {"Ta1–O6": 2.15, "C2–O6": 1.43, "Ta1–O11": 1.91, "C7–O11": 1.41, "Ta1–N12": 2.34}, "bader_charge_e": 0.71, "bader_charges_e": {"Ta1": 1.92, "C2": 0.47, "O6": -1.19, "C7": 0.54, "O11": -1.15, "N12": -1.12}, "work_function_eV": {"clean": 4.28, "with_it": 3.12}, "d_band_centre_of_the_bonded_atoms_when_clean_eV": 0.95, "largest_move_of_a_slab_atom_Å": 0.13, "wavenumbers_cm-1": "37 58 78 84 108 114 128 158 166 169 177 186 219 234 250 322 375 431 493 596 650 1003 1103 1135 1136 1142 1149 1195 1412 1422 1428 1435 1440 1443 1574 1594 2887 2902 2951 2967 2969 2998 3208 3324 3416", "poses_and_their_eV_above_it_on_the_structures_mesh": [["Ta to 2 N and 4 Ta; O to 1 Ta", 0.0], ["Ta to 2 N and 4 Ta; O to 1 Ta", 0.03], ["Ta to 1 N and 4 Ta; O to 1 Ta (×2)", 0.22]], "structure_Å": "Ta1 0.00 0.00 1.13; C2 2.80 -0.20 2.60; H3 2.36 0.07 3.57; H4 2.78 -1.30 2.48; H5 3.85 0.15 2.55; O6 2.07 0.44 1.55; C7 -0.94 -1.99 3.41; H8 -1.40 -2.65 2.65; H9 -0.20 -2.58 3.98; H10 -1.72 -1.65 4.11; O11 -0.32 -0.89 2.79; N12 0.01 2.04 2.28; H13 0.99 2.34 2.43; H14 -0.49 2.81 1.82; H15 -0.42 1.88 3.20; Ta(s) -1.54 0.30 -1.26; Ta(s) 0.43 2.90 -0.91; Ta(s) 0.46 -2.37 -0.87; N(s) 0.53 0.85 -0.80; Ta(s) 2.64 0.21 -0.46; N(s) -1.07 -1.32 0.11"}, "run_times": ["a search for a fragment's poses with the learned potential PET-MAD (111 atoms): 755 s on 16 vCPUs (Intel Xeon).", "relaxations with a learned potential, and not DFT (111 atoms): 34 s on one shared H100.", "rev-vdW-DF2 relaxation of a slab, 6 runs (96 to 111 atoms): 72 to 933 s each on 16 vCPUs (AMD EPYC, Intel Xeon).", "rev-vdW-DF2 single point on a slab, with a search for lower electronic states, 3 runs (96 to 111 atoms): 88 to 1,382 s each on 16 vCPUs (AMD EPYC, Intel Xeon).", "r²SCAN+rVV10 single point on a slab, with a search for lower electronic states, 2 runs (96 to 111 atoms): 280 to 882 s each on 16 vCPUs (AMD EPYC, Intel Xeon).", "optB88-vdW single point on a slab, with a search for lower electronic states, 2 runs (96 to 111 atoms): 127 to 338 s each on 16 vCPUs (Intel Xeon).", "RPBE single point on a slab, with a search for lower electronic states, 2 runs (96 to 111 atoms): 101 to 103 s each on 16 vCPUs (AMD EPYC, Intel Xeon).", "rev-vdW-DF2 force constants of an adsorbate by finite differences in the DFT code, 3 runs (111 atoms): 818 to 4,347 s each on 16 vCPUs (AMD EPYC, Intel Xeon)."]}